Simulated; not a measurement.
{"formula": "Mg2AgSn", "space_group": "P4/mmm", "property": "orbital make-up of the electronic states", "method": {"name": "r²SCAN, with Löwdin's projections of the states", "program": "our DFT code", "known_error": "In our tests on 61 crystals, our DFT code and VASP agreed within 0.05 eV on a centre and 1 point on a share nine times in ten, but another choice of orbitals often changes a share by 10 to 60% of itself, and typically moves a centre by 0.1 eV, or by 0.3 for an early metal's d and 0.7 for a metal's p."}, "notes": ["Our DFT code projects the states on free atoms' orbitals, made orthogonal by Löwdin's method, and our own script averages over energy, so counts and shares are approximate.", "A shell's centre is the mean energy of the middle 80% of its filled states, over all its element's atoms, and its marks are the means around their 10% and 90% points. Its count includes its share of the bonds, so a formally empty shell has one too.", "Energies are from the Fermi level, and states are counted down to −12 eV, or −17 for Sn 5s and Sn 5p. A shell may have gaps between its marks, so its centre is a mean and needn't be a level. Weight in a distant band can pull a mark far out, and the centre too.", "Densities of states are of both spins, and are converged to about 5%, except beside narrow peaks and in dips. Those at the Fermi level are averaged over about 0.1 eV, so beside a steep edge they take in its tail.", "These states are calculated without spin–orbit coupling, which would split Sn 5p."], "caution": "Some of these results are doubtful; see the notes after them.", "values": {"filled_shells": {"Ag 4d": {"electrons_per_atom": 9.9, "centre_eV": -5.47, "lower_mark_eV": -6.0, "upper_mark_eV": -4.8}, "Sn 5s": {"electrons_per_atom": 1.8, "centre_eV": -7.2, "lower_mark_eV": -9.9, "upper_mark_eV": -2.1}, "Sn 5p": {"electrons_per_atom": 3.4, "centre_eV": -3.11, "lower_mark_eV": -6.9, "upper_mark_eV": -0.8}}, "states_at_the_fermi_level_per_eV_per_atom": 0.33, "mean_states_per_eV_per_atom_in_ranges_from_the_fermi_level": {"−1.5 to 0 eV": 0.32, "−0.3 to 0 eV": 0.35, "0 to 0.3 eV": 0.33, "0 to 1.5 eV": 0.37}, "shares_at_the_fermi_level_percent": {"Sn 5p": 35, "Sn 5s": 7, "Ag 4d": 2, "the rest": 56}, "states_at_the_fermi_level_per_eV_per_atom_of_its_element": {"Ag 4d": 0.028, "Sn 5s": 0.089, "Sn 5p": 0.45}}, "structure": {"cell": {"a": 3.314, "c": 7.595}, "sites": [["Mg", "2g", 0, 0, 0.2158], ["Ag", "1c", 0.5, 0.5, 0], ["Sn", "1d", 0.5, 0.5, 0.5]], "relaxed_in": "r²SCAN", "starting_structure": "a calculated one from the Alexandria database"}, "ground_state": {"method": "r²SCAN", "program": "our DFT code", "energy_above_hull_meV_per_atom": 91, "magnetic_order": "none"}, "notes_on_the_results": {"notes": ["Within 1.5 eV of the Fermi level the density of states, per eV and atom and averaged over about 0.1 eV, is highest (0.40) at +1.10 eV. Within 1.5 eV of the Fermi level it is lowest (0.28) at −1.00 eV.", "The rest of the states lies in shells that aren't named, such as most elements' outer s, or in no orbital, as between the atoms. At the Fermi level it is so large that the named shells are a poor description. Most metals' empty p shells aren't projected on, so their neighbours' counts and shares take in part of that weight.", "The remaining notes are on the crystal's structure and ground state.", "Learned potentials relaxed some other structures of this formula and put them higher, and DFT didn't calculate them, so one may still be lower."]}, "run_times": {"this_property": ["Our DFT code, r²SCAN single point with density of states (4 atoms, 605 k-points, 3,600-point k-mesh for the density of states): 19 s on 4 vCPUs (AMD EPYC)."]}}